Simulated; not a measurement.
{"formula": "NiGeSbO6", "space_group": "P-31c", "property": "Bader charges", "method": {"name": "r²SCAN+U (U = 2.4 eV on Ni), with Bader's analysis of the density", "program": "our DFT code", "known_error": "In our tests on over 100 crystals, our DFT code's and VASP's mean charges of an element differed by 0.01 e in the median, and by about 0.3 e at most, in perchlorates, where our DFT code's match a calculation with all the electrons."}, "notes": ["Sites are numbered by element in the order of the structure's list, and are given only where an element's atoms differ by 0.05 e or more.", "A range is over the atoms of one site, which the magnetic order or its distortion makes unlike.", "A Bader charge is not an oxidation state: in a salt it's usually smaller, and in an alloy it also counts how the atoms share the space.", "Our own script averages the atoms' charges, and gives any maximum of the density on a bond between two like atoms of a non-metal or metalloid to those atoms.", "The values leave out spin–orbit coupling.", "The remaining notes are on the crystal's structure and ground state.", "In our tests on oxides, the gap in r²SCAN with a U missed measured ones by 0.5 eV on average, and was about as often too wide as too narrow.", "r²SCAN+U can choose the wrong magnetic order, or give one to a crystal that really has none."], "caution": "The crystal's structure or ground state is in some doubt; see the notes after the results.", "structure": {"cell": {"a": 5.058, "c": 8.579}, "sites": [["Ni", "2b", 0, 0, 0], ["Ge", "2c", "1/3", "2/3", 0.25], ["Sb", "2d", "2/3", "1/3", 0.25], ["O", "12i", 0.0138, 0.3562, 0.1301]], "relaxed_in": "r²SCAN+U (U = 2.4 eV on Ni)", "starting_structure": "a calculated one from the Alexandria database"}, "values": {"mean_charges_e": {"Ni": 1.46, "Ge": 2.53, "Sb": 3.05, "O": -1.17}, "charges_of_unlike_sites_e": {"O": {"from": -1.23, "to": -1.06}}, "mean_basin_volumes_Å3": {"Ni": 9.0, "Ge": 6.1, "Sb": 9.0, "O": 11.8}}, "ground_state": {"method": "r²SCAN+U", "program": "our DFT code", "energy_above_hull_meV_per_atom": 171, "magnetic_order": "antiferromagnetic"}, "notes_on_the_results": {"notes": ["The remaining notes are on the crystal's structure and ground state.", "In its magnetic order, a distortion strains the crystal by up to 2.8% and shifts atoms by up to 0.08 Å, which is averaged out in the structure that is given.", "The ground state's band edges weren't searched for again with spin–orbit coupling, so its gap with that may be too wide."]}, "run_times": {"this_property": ["Our DFT code, r²SCAN+U single point with Bader charges (36 atoms, 384 k-points, spin-polarised): 6.1 min on 16 vCPUs (AMD EPYC)."]}}